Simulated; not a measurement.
{"material": "amorphous Sc₀.₆Y₀.₄O₁.₅ on 4H-SiC", "family": "amorphous insulators on GaN and silicon carbide", "design": {"channel": "4H-SiC", "host": "Sc", "guest": "Y", "share": 0.4, "nitrogen": 0}, "what": "one cell of amorphous Sc₀.₆Y₀.₄O₁.₅", "formula": "Sc24Y16O60", "method": "Quenched from the melt with the learned potential PET-MAD, which also gave the vibrations, and relaxed with its cell in r²SCAN (our DFT code). The gap with vibrations is from one snapshot, so its difference from the gap at rest is noisy. A gap is at Γ. It passes over one filled level for every 20 anions, and up to as many empty ones that are spread over fewer than ten atoms. The optical permittivity is from r²SCAN in VASP.", "check_against_measurements": {"summary": "Barriers for holes were compared with 18 photoemission values from three groups, mostly of simple oxides on GaN. A change of insulator within one group's values was 0.63 eV off, against 1.03 eV for predicting no change, but among the metal oxides alone it was hardly better than predicting no change. Barriers for electrons failed the same check (1.6 eV off, no better than no change), and oxynitrides, the interface's own dipole and the other properties are unchecked.", "properties": {"barrier for holes": {"bar": "missed, with an error in a change of 0.63 eV, where 0.5 was allowed and predicting no change gives 1.03", "least_change_taken_as_resolved": "0.65 eV"}}, "failed": {"barrier for electrons": "an error in a change of 1.63 eV, against a bar of 0.50 and 1.60 for predicting no change"}}, "known_limit": "Against 12 measured cases on GaN and SiC, ten of this method's conduction edges were within about 0.8 eV, as often high as low. MgO's was about 3 eV too low, and that of an oxide of Al and Ti 1.5 eV too high. So a change in the barrier for electrons between insulators was no better than predicting none.", "caveats": ["By our own rule, a cell is partly crystallised if its cations' strongest Bragg peak is over half a perfect crystal's. Glassy ones have 0.15 to 0.4 of it, and some lie between.", "The hybrid's gaps of these glasses can miss those of real films by about 2 eV either way. Silica's is 9.9 eV against a measured 8.9 (Afanas'ev and Stesmans, 2000), and MgO's barriers on GaN are 2.3 eV for holes and 0.1 for electrons, against a measured 1.2 and 2.8 (Supardan and colleagues, 2019)."], "quench_ps": 14.1, "partly_crystallised": false, "density_g_cm3": 4.314, "optical_permittivity_zz": 4.051, "gap_ev": {"r2scan": 4.233, "hse06": 5.347, "dielectric_dependent_pbe0": 6.07, "dielectric_dependent_pbe0_with_vibrations": 5.964}, "cations": {"Sc": {"anions_around": 5.625, "median_bond_angstrom": 2.104}, "Y": {"anions_around": 6.562, "median_bond_angstrom": 2.299}}, "largest_force_left_ev_angstrom": 0.06, "structure_from_learned_potential": {"lattice_angstrom": [[11.028, 0.0, 0.0], [0.0, 11.028, 0.0], [0.0, 0.0, 11.028]], "sites_fractional": [["Sc", 0.8529, 0.6289, 0.7733], ["O", 0.8351, 0.0799, 0.8325], ["O", 0.5027, 0.7248, 0.5128], ["Y", 0.5879, 0.9468, 0.1359], ["Sc", 0.2405, 0.2319, 0.8197], ["Sc", 0.2929, 0.5006, 0.73], ["Y", 0.0657, 0.5207, 0.9883], ["Sc", 0.9107, 0.2044, 0.4528], ["O", 0.1462, 0.9033, 0.8944], ["O", 0.9107, 0.457, 0.8487], ["O", 0.718, 0.5774, 0.3486], ["Sc", 0.6352, 0.7492, 0.3514], ["O", 0.6252, 0.3132, 0.1273], ["Y", 0.3851, 0.5771, 0.4494], ["O", 0.5404, 0.8482, 0.7556], ["Y", 0.579, 0.5073, 0.2005], ["Sc", 0.2926, 0.996, 0.0399], ["O", 0.1862, 0.1218, 0.1178], ["Sc", 0.3618, 0.5107, 0.9839], ["Y", 0.5691, 0.4643, 0.7418], ["O", 0.4235, 0.8495, 0.0421], ["O", 0.9788, 0.1422, 0.2437], ["Y", 0.6938, 0.4277, 0.4766], ["O", 0.6936, 0.6074, 0.8812], ["Y", 0.8068, 0.7379, 0.0466], ["Sc", 0.3518, 0.7239, 0.1681], ["O", 0.4542, 0.1002, 0.1114], ["O", 0.5796, 0.1823, 0.3637], ["Y", 0.7599, 0.4159, 0.9771], ["Sc", 0.0378, 0.2381, 0.0917], ["Sc", 0.1641, 0.1268, 0.308], ["O", 0.9645, 0.6945, 0.9115], ["Y", 0.1641, 0.0564, 0.5902], ["O", 0.9908, 0.6365, 0.403], ["Sc", 0.0993, 0.7548, 0.2957], ["Sc", 0.2447, 0.4135, 0.2324], ["O", 0.8703, 0.2816, 0.6252], ["Sc", 0.9931, 1.0, 0.8234], ["O", 0.7407, 0.8225, 0.2162], ["O", 0.575, 0.0904, 0.818], ["Sc", 0.7013, 0.9489, 0.8043], ["O", 0.7041, 0.5665, 0.6307], ["O", 0.7403, 0.0662, 0.1413], ["O", 0.5121, 0.4189, 0.3732], ["O", 0.7154, 0.0402, 0.6256], ["Y", 0.0892, 0.5219, 0.5346], ["Sc", 0.7184, 0.1927, 0.7145], ["O", 0.8686, 0.3009, 0.0854], ["O", 0.31, 0.249, 0.3234], ["O", 0.4896, 0.6147, 0.0517], ["O", 0.2315, 0.0014, 0.4092], ["O", 0.667, 0.8544, 0.967], ["Y", 0.1606, 0.7649, 0.7366], ["O", 0.8386, 0.3484, 0.361], ["O", 0.9351, 0.9075, 0.0633], ["Sc", 0.635, 0.7464, 0.631], ["Sc", 0.4708, 0.24, 0.2324], ["O", 0.4399, 0.5965, 0.8166], ["O", 0.7224, 0.829, 0.4893], ["O", 0.1033, 0.3194, 0.9304], ["O", 0.1405, 0.3929, 0.6896], ["O", 0.2397, 0.626, 0.6083], ["O", 0.3154, 0.172, 0.6609], ["O", 0.2015, 0.8455, 0.1473], ["O", 0.2903, 0.9015, 0.652], ["O", 0.7686, 0.5521, 0.1182], ["Sc", 0.072, 0.806, 0.0275], ["O", 0.2723, 0.7366, 0.3528], ["Sc", 0.879, 0.9742, 0.2336], ["Sc", 0.6429, 0.0259, 0.4575], ["O", 0.2493, 0.5742, 0.118], ["Sc", 0.7656, 0.2198, 0.2176], ["O", 0.4779, 0.0404, 0.5486], ["Sc", 0.4282, 0.0126, 0.7237], ["O", 0.7928, 0.8002, 0.7244], ["O", 0.0049, 0.6647, 0.1488], ["O", 0.9891, 0.8822, 0.3584], ["Y", 0.4371, 0.2527, 0.5131], ["O", 0.3736, 0.3614, 0.859], ["O", 0.6093, 0.3015, 0.6085], ["Y", 0.9139, 0.8073, 0.5332], ["O", 0.4846, 0.6609, 0.2799], ["O", 0.0812, 0.1441, 0.7631], ["O", 0.803, 0.0793, 0.381], ["O", 0.2071, 0.5926, 0.8738], ["Y", 0.9031, 0.5222, 0.262], ["O", 0.0739, 0.3996, 0.1732], ["O", 0.0301, 0.916, 0.662], ["Sc", 0.5327, 0.7323, 0.9127], ["O", 0.0843, 0.1916, 0.4677], ["O", 0.9938, 0.6586, 0.6526], ["Sc", 0.9947, 0.3153, 0.7619], ["O", 0.3965, 0.3813, 0.1202], ["O", 0.2182, 0.4838, 0.3911], ["O", 0.415, 0.4443, 0.6063], ["Y", 0.5014, 0.2184, 0.9512], ["O", 0.5371, 0.9131, 0.3314], ["O", 0.3387, 0.0958, 0.8903], ["Y", 0.3779, 0.8817, 0.4572], ["O", 0.6465, 0.3212, 0.853]]}, "structure_after_r2scan": {"lattice_angstrom": [[11.144, -0.076, 0.036], [-0.076, 10.773, -0.006], [0.036, -0.006, 11.1]], "sites_fractional": [["Sc", 0.8525, 0.6274, 0.7726], ["O", 0.8359, 0.0914, 0.8323], ["O", 0.5073, 0.7267, 0.5139], ["Y", 0.5917, 0.9492, 0.138], ["Sc", 0.2342, 0.2278, 0.8221], ["Sc", 0.2918, 0.4991, 0.729], ["Y", 0.0631, 0.516, 0.9855], ["Sc", 0.9118, 0.2021, 0.4587], ["O", 0.1312, 0.9014, 0.883], ["O", 0.9073, 0.4517, 0.8518], ["O", 0.7173, 0.5767, 0.3445], ["Sc", 0.6362, 0.7504, 0.3528], ["O", 0.626, 0.3137, 0.1288], ["Y", 0.3847, 0.5772, 0.4493], ["O", 0.543, 0.8506, 0.7556], ["Y", 0.5779, 0.5116, 0.1974], ["Sc", 0.2988, 0.0018, 0.0494], ["O", 0.189, 0.1293, 0.1223], ["Sc", 0.3595, 0.5131, 0.9824], ["Y", 0.5691, 0.4707, 0.7423], ["O", 0.4265, 0.8529, 0.0438], ["O", 0.9819, 0.1382, 0.2479], ["Y", 0.6917, 0.4284, 0.4744], ["O", 0.6906, 0.6073, 0.8779], ["Y", 0.8059, 0.7408, 0.0426], ["Sc", 0.3533, 0.7261, 0.1684], ["O", 0.454, 0.101, 0.1147], ["O", 0.5951, 0.19, 0.3598], ["Y", 0.759, 0.4122, 0.9813], ["Sc", 0.0333, 0.2343, 0.0968], ["Sc", 0.1646, 0.1286, 0.3108], ["O", 0.9622, 0.6932, 0.9095], ["Y", 0.1666, 0.0553, 0.589], ["O", 0.9954, 0.6246, 0.3973], ["Sc", 0.1021, 0.7453, 0.2906], ["Sc", 0.2491, 0.4115, 0.2299], ["O", 0.8697, 0.2832, 0.6257], ["Sc", 0.9842, 0.9907, 0.8093], ["O", 0.7396, 0.8229, 0.215], ["O", 0.5727, 0.0942, 0.8202], ["Sc", 0.6994, 0.9551, 0.8072], ["O", 0.7061, 0.5709, 0.6286], ["O", 0.7458, 0.07, 0.143], ["O", 0.5085, 0.4189, 0.3711], ["O", 0.7124, 0.0428, 0.6284], ["Y", 0.0897, 0.5071, 0.5305], ["Sc", 0.715, 0.1997, 0.7163], ["O", 0.8719, 0.3247, 0.1112], ["O", 0.3157, 0.2465, 0.3259], ["O", 0.489, 0.6167, 0.051], ["O", 0.2343, 0.0018, 0.4097], ["O", 0.6668, 0.859, 0.9682], ["Y", 0.1552, 0.7599, 0.7318], ["O", 0.8411, 0.3474, 0.3696], ["O", 0.9346, 0.9085, 0.0647], ["Sc", 0.6398, 0.7528, 0.6301], ["Sc", 0.474, 0.2436, 0.2361], ["O", 0.4362, 0.5992, 0.8182], ["O", 0.7276, 0.8314, 0.4882], ["O", 0.0928, 0.3091, 0.9313], ["O", 0.1401, 0.387, 0.6948], ["O", 0.2366, 0.6211, 0.6044], ["O", 0.3158, 0.1726, 0.6644], ["O", 0.2029, 0.8466, 0.1425], ["O", 0.2918, 0.8999, 0.6513], ["O", 0.7634, 0.5567, 0.1153], ["Sc", 0.0708, 0.8087, 0.0252], ["O", 0.2746, 0.7377, 0.3495], ["Sc", 0.8808, 0.9718, 0.2348], ["Sc", 0.6452, 0.0285, 0.4598], ["O", 0.2516, 0.5743, 0.1186], ["Sc", 0.7585, 0.2217, 0.2307], ["O", 0.479, 0.0454, 0.5487], ["Sc", 0.4275, 0.0143, 0.7245], ["O", 0.7972, 0.807, 0.7289], ["O", 0.0069, 0.6591, 0.1428], ["O", 0.9919, 0.8744, 0.3522], ["Y", 0.4352, 0.2552, 0.5152], ["O", 0.3658, 0.3607, 0.8608], ["O", 0.6071, 0.3045, 0.6096], ["Y", 0.9173, 0.7945, 0.5227], ["O", 0.485, 0.665, 0.2803], ["O", 0.0792, 0.1371, 0.7577], ["O", 0.8052, 0.0761, 0.3828], ["O", 0.2042, 0.5918, 0.8728], ["Y", 0.9012, 0.5108, 0.2518], ["O", 0.0831, 0.3954, 0.1735], ["O", 0.0306, 0.9096, 0.6484], ["Sc", 0.5321, 0.7357, 0.9131], ["O", 0.0856, 0.1959, 0.4693], ["O", 0.9904, 0.6468, 0.6479], ["Sc", 0.991, 0.3075, 0.7642], ["O", 0.4009, 0.3793, 0.1167], ["O", 0.222, 0.4784, 0.3905], ["O", 0.4154, 0.4456, 0.6072], ["Y", 0.4943, 0.2236, 0.9535], ["O", 0.541, 0.9184, 0.3339], ["O", 0.3372, 0.0933, 0.8928], ["Y", 0.3802, 0.8834, 0.4578], ["O", 0.6406, 0.3262, 0.8548]]}, "run_times": ["r²SCAN and HSE06 on the channel's crystal in our DFT code (8 atoms): 8 s on 16 vCPUs (Intel Xeon).", "melt, quench and vibrations of the glass with PET-MAD, 6 runs (100 atoms): 2,386 to 2,491 s each on 4 vCPUs (AMD EPYC).", "r²SCAN relaxation of the glass in our DFT code, 6 runs (100 atoms): 140 to 402 s each on 16 vCPUs (AMD EPYC, Intel Xeon).", "levels of the glass in our DFT code, once with HSE06 and twice with dielectric-dependent PBE0, 6 runs (100 atoms): 221 to 456 s each on 16 vCPUs (AMD EPYC, Intel Xeon).", "melt and quench of the insulator on the channel with PET-MAD, 10 runs (280 atoms): 610 to 1,450 s each on 16 vCPUs (AMD EPYC, Intel Xeon).", "r²SCAN relaxation of the stack in our DFT code, 10 runs (376 atoms): 204 to 791 s each on 16 vCPUs (AMD EPYC, Intel Xeon)."]}